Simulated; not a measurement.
{"formula": "Rb3Tl3CoF8", "space_group": "R-3m", "property": "effective masses", "method": {"name": "r²SCAN+U without spin–orbit coupling or phonons, as the bare bands' conductivity masses, averaged over each edge's carriers at 300 K", "program": "The DFT code and BoltzTraP2 26.3.1"}, "notes": ["A carrier's mass is the harmonic mean over directions.", "The distance to the next band is the least at one k-point, among the states within 0.1 eV of the edge.", "A density-of-states mass is that of one band with both spins which would hold as many carriers.", "Spin–orbit coupling on its heavy atoms can change the masses markedly.", "The moments are held in their order, which a real crystal may have lost at 300 K. Another order, even of nearly the same energy, can halve or double a heavy mass.", "These masses can depend strongly on the U, and with the same U two codes differed by a quarter in one of our tests. Real carriers in such a crystal may hop as small polarons, which are left out.", "Coordinates of k are in the reciprocal axes of the conventional cell.", "The remaining notes are on the crystal's structure and ground state.", "In our tests on five chlorides and bromides, the gap in r²SCAN with a U was up to 1.5 eV too narrow. We have tested no fluoride, whose gap may be several eV too narrow.", "With spin–orbit coupling a gap in r²SCAN+U is usually too narrow, so it needn't be nearer the real one than the gap without.", "r²SCAN+U can choose the wrong magnetic order, or give one to a crystal that really has none."], "caution": "Some of these results are doubtful; see the notes after them.", "structure": {"cell": {"a": 7.734, "c": 18.827}, "sites": [["Rb", "9d", 0.5, 0, 0.5], ["Tl", "9e", 0.5, 0, 0], ["Co", "3b", 0, 0, 0.5], ["F", "6c", 0, 0, 0.2503], ["F", "18h", 0.1275, 0.8725, 0.5639]], "relaxed_in": "r²SCAN+U (U = 2.3 eV on Co)", "starting_structure": "a calculated one from the Alexandria database"}, "values": {"electron_mass_mₑ": 2.1, "electron_masses_by_direction_mₑ": {"in the ab plane": 1.5, "along c": 9.6}, "electron_density_of_states_mass_mₑ": 3.5, "effective_density_of_conduction_states_at_300_K_per_cm3": 1.6e+20, "conduction_bottom_at": "zone-boundary point k = (0, 0.5, 1)", "distance_to_the_next_conduction_band_of_its_spin_eV": 0.48, "distance_to_the_conduction_bottom_of_the_other_spin_eV": 0.04, "hole_mass_mₑ": 16, "hole_masses_by_direction_mₑ": {"in the ab plane": 23, "along c": 9.9}, "hole_density_of_states_mass_mₑ": 11, "effective_density_of_valence_states_at_300_K_per_cm3": 9.3e+20, "valence_top_at": "zone-boundary point k = (0.5, 0, 0.5)", "distance_to_the_next_valence_band_of_its_spin_eV": 0.0, "distance_to_the_valence_top_of_the_other_spin_eV": 0.83}, "ground_state": {"method": "r²SCAN+U", "program": "dft", "energy_above_hull_meV_per_atom": 71, "magnetic_order": "ferromagnetic", "kind_of_order_is_decided_in_this_method": false}, "notes_on_the_results": {"notes": ["The remaining notes are on the crystal's structure and ground state.", "The magnetic order is undecided, since the lowest states are too close to rank with confidence. The spins lie 7.7 Å or more apart and hardly couple, so they would be paramagnetic at all but the lowest temperatures.", "The gap depends on the order: in r²SCAN+U and on the same k-points, another state, with opposed spins and no net moment, has a gap that is 0.09 eV wider."], "on_the_method": {"known_error": "We have no test on magnets or on bands as narrow as its holes', whose masses depend strongly on the functional and the U, and whose real carriers often hop as small polarons."}}, "run_times": {"this_property": ["r²SCAN+U single point with band energies, 5 runs (15 atoms, 128 k-points, spin-polarised): from 23 s (bands at 47 k-points) to 68 s (bands at 320 k-points) on 16 vCPUs (Intel Xeon), summing to 3.8 min.", "BoltzTraP2, band interpolation and Boltzmann transport (15 atoms, 8 bands, 210 irreducible k-points): 6 s on 4 vCPUs (AMD EPYC).", "Together these used 61 vCPU-minutes."]}}